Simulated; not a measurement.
{"formula": "RaAm(CO3)2F", "space_group": "R-3m", "property": "band gap", "method": {"name": "HSE06, without phonons or spin–orbit coupling", "program": "our DFT code", "known_error": "We have no test on such magnets, and in our tests on four magnetic dioxides of actinides HSE06 missed the measured gap by 0.3 eV on average."}, "notes": ["The least direct gap is taken within one spin.", "With americium this gap may depend on the code: in our one test, of its diiodide, VASP's was 0.4 eV narrower than our DFT code's.", "HSE06's band edges were sought on its k-mesh, at points where the ground state's bands lie at or near their edges, and where its own levels pointed to a narrower gap. So a place that symmetry doesn't fix is usually taken from those bands, and is only rough.", "Spin–orbit coupling, which is left out, splits a partly filled f shell, and may change this gap markedly.", "Coordinates of k are in the reciprocal axes of the conventional cell.", "The remaining notes are on the crystal's structure and ground state.", "Nearly all the compounds of Am and Ra from which the hull is built are copies of like elements' compounds, so a missing competing phase is likelier than usual.", "A partly filled 5f shell has several states in r²SCAN, and a calculation can end in one that is up to 0.1 eV per atom above the lowest, with another gap and another ranking of the magnetic orders. In our tests against measurement, r²SCAN bound trivalent americium too weakly, by about 0.8 eV for each Am atom, and tetravalent by 0.4. So it can make americium divalent where it really isn't.", "The ground state's moments on americium are the spins alone, without the orbital moments that spin–orbit coupling brings. In trivalent americium, the usual kind, the orbital moment cancels the spin, so americium may really have no moment.", "r²SCAN puts the filled 5f levels of americium too high and the empty ones too low, so the real gap may be much wider than r²SCAN's, as it was by 1.5 to 2 eV in our tests of three dioxides.", "r²SCAN can choose the wrong magnetic order, or give one to a crystal that really has none."], "caution": "The crystal's structure or ground state is in some doubt; see the notes after the results.", "structure": {"cell": {"a": 5.069, "c": 38.953}, "sites": [["Ra", "3a", 0, 0, 0], ["Ra", "3b", 0, 0, 0.5], ["Am", "6c", 0, 0, 0.2454], ["C", "6c", 0, 0, 0.1057], ["C", "6c", 0, 0, 0.3748], ["O", "18h", 0.1459, 0.8541, 0.1049], ["O", "18h", 0.1463, 0.8537, 0.3739], ["F", "6c", 0, 0, 0.1854]], "relaxed_in": "r²SCAN", "starting_structure": "a guess, made by putting other elements into another crystal's structure, with its cell estimated from like compounds, by learned potentials and a fit to DFT's volumes"}, "values": {"band_gap_eV": 3.22, "gap_type": "indirect", "valence_top_at": "Γ", "conduction_bottom_at": "near k = (0.31, 0.31, 0)", "least_direct_gap_eV": 3.39, "least_direct_gap_at": "Γ", "band_gap_with_spin_orbit_eV": null}, "ground_state": {"method": "r²SCAN", "program": "our DFT code", "energy_above_hull_meV_per_atom": 0, "band_gap_eV": 0.57, "band_gap_with_spin_orbit_eV": 0.41, "magnetic_order": "ferromagnetic", "kind_of_order_is_decided_in_this_method": false}, "notes_on_the_results": {"notes": ["Both edges belong to the majority spin.", "HSE06 with spin–orbit coupling isn't set up here for magnets. The change that the coupling makes in r²SCAN would leave a gap of 3.06 eV, but what it does to this partly filled shell there needn't hold in HSE06.", "The remaining notes are on the crystal's structure and ground state.", "The magnetic order is undecided, since the lowest states are too close to rank with confidence.", "A distortion to a lower symmetry strains the crystal by up to 0.4% and shifts atoms by up to 0.04 Å, which is averaged out in the structure that is given."]}, "run_times": {"this_property": ["Our DFT code, HSE06 single point with band energies, 2 runs (22 atoms, 30 k-points, bands at 5 k-points, spin-polarised): 40 to 43 min each on 32 vCPUs (Intel Xeon).", "Our DFT code, PBEsol+U single point, 2 runs (22 atoms, 9 k-points, spin-polarised): 15 to 55 s each on 4 vCPUs.", "Our DFT code, PBEsol+U search for the lowest filling of the orbitals (22 atoms, 9 k-points, spin-polarised, light settings): 2.1 min on 4 vCPUs (Intel Xeon).", "Together these used 44 vCPU-hours."]}}